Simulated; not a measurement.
{"formula": "Na2SnGeSe4", "space_group": "Pmn2_1", "property": "orbital make-up of the electronic states", "method": {"name": "r²SCAN+rVV10, with Löwdin's projections of the states", "program": "our DFT code", "known_error": "In our tests on 61 crystals, our DFT code and VASP agreed within 0.05 eV on a centre and 1 point on a share nine times in ten, but another choice of orbitals often changes a share by 10 to 60% of itself, and typically moves a centre by 0.1 eV, or by 0.3 for an early metal's d and 0.7 for a metal's p."}, "notes": ["Our DFT code projects the states on free atoms' orbitals, made orthogonal by Löwdin's method, and our own script averages over energy, so counts and shares are approximate.", "A shell's centre is the mean energy of the middle 80% of its filled states, over all its element's atoms, and its marks are the means around their 10% and 90% points. Its count includes its share of the bonds, so a formally empty shell has one too.", "Energies are from the valence-band top, and states are counted down to −17 eV. A shell may have gaps between its marks, so its centre is a mean and needn't be a level. Weight in a distant band can pull a mark far out, and the centre too.", "The shares of the highest filled and the lowest empty state are means over any states that are degenerate with them. Those within 0.3 eV can differ, since a flatter band nearby can outweigh that state.", "The rest of the states lies in shells that aren't named, such as most elements' outer s, or in no orbital, as between the atoms. Most metals' empty p shells aren't projected on, so their neighbours' counts and shares take in part of that weight.", "These states are calculated without spin–orbit coupling, which would split Se 4p and Sn 5p.", "The remaining notes are on the crystal's structure and ground state.", "The gap in r²SCAN+rVV10 is typically 20 to 30% too narrow, by our tests."], "values": {"filled_shells": {"Sn 5s": {"electrons_per_atom": 1.8, "centre_eV": -5.57, "lower_mark_eV": -9.4, "upper_mark_eV": -0.7}, "Sn 5p": {"electrons_per_atom": 1.9, "centre_eV": null, "lower_mark_eV": null, "upper_mark_eV": -0.8}, "Ge 4s": {"electrons_per_atom": 1.3, "centre_eV": -9.47, "lower_mark_eV": -13.8, "upper_mark_eV": -6.1}, "Ge 4p": {"electrons_per_atom": 2.2, "centre_eV": null, "lower_mark_eV": null, "upper_mark_eV": -2.1}, "Se 4p": {"electrons_per_atom": 4.7, "centre_eV": -2.02, "lower_mark_eV": -4.9, "upper_mark_eV": -0.7}}, "shares_within_0.3_eV_of_the_valence_band_top_percent": {"Se 4p": 69, "Sn 5s": 14, "Sn 5p": 11, "Ge 4p": 2, "Ge 4s": 1, "the rest": 4}, "shares_within_0.3_eV_of_the_conduction_band_bottom_percent": {"Se 4p": 39, "Sn 5p": 23, "Ge 4s": 21, "Ge 4p": 4, "Sn 5s": 1, "the rest": 12}, "shares_of_the_highest_filled_state_percent": {"Se 4p": 67, "Sn 5s": 17, "Sn 5p": 11, "Ge 4p": 2, "the rest": 3}, "shares_of_the_lowest_empty_state_percent": {"Se 4p": 35, "Sn 5p": 26, "Ge 4s": 22, "Ge 4p": 4, "the rest": 13}}, "structure": {"cell": {"a": 9.882, "b": 7.423, "c": 6.151}, "sites": [["Na", "4b", 0.2401, 0.1801, 0], ["Sn", "2a", 0, 0.7309, 0.0229], ["Ge", "2a", 0, 0.3561, 0.5677], ["Se", "2a", 0, 0.3817, 0.9545], ["Se", "2a", 0, 0.6641, 0.4585], ["Se", "4b", 0.2023, 0.2038, 0.4799]], "relaxed_in": "r²SCAN+rVV10", "starting_structure": "a calculated one from the Alexandria database"}, "ground_state": {"method": "r²SCAN+rVV10", "program": "our DFT code", "energy_above_hull_meV_per_atom": 56, "magnetic_order": "none"}, "notes_on_the_results": {"notes": ["Part of Sn 5p lies far down, among the s bands, which pull its lower mark down to −11.0 eV, and can pull its centre too, which comes out at −3.21 eV, so neither is given as a value.", "Part of Ge 4p lies far down, among the s bands, which pull its lower mark down to −12.5 eV, and can pull its centre too, which comes out at −5.44 eV, so neither is given as a value."]}, "run_times": {"this_property": ["Our DFT code, r²SCAN+rVV10 single point with density of states (16 atoms, 48 k-points, 432-point k-mesh for the density of states): 2.8 min on 16 vCPUs (Intel Xeon)."]}}